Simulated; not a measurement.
{"formula": "AgZn2F5", "space_group": "Cmcm", "property": "Seebeck coefficient against doping and temperature", "of": {"carriers": "holes"}, "method": {"name": "Boltzmann equation at a constant relaxation time, on r²SCAN's bands with spin–orbit coupling", "program": "The DFT code and BoltzTraP2 26.3.1", "known_error": "In our only tests with gaps over 1 eV in r²SCAN, on three oxides and TiCoSb, whose gaps reach 2.2 eV, it fell short of all 14 measured coefficients, typically by a third. Our checks add no k-points between the lines that a note describes, so a value can occasionally be off by several times what they show, above all where many bands cross near an edge, as in a supercell."}, "notes": ["Each mass is that of one parabolic band with as many holes and the same conductivity or Seebeck coefficient.", "While one sign of carrier conducts, the coefficient depends on how the relaxation time changes with energy, and not on its length. The second set of values has scattering in proportion to the density of states, which in doped crystals missed measurements by more, nearly always falling short, and sometimes had the wrong sign.", "Doping only moves the Fermi level in the static crystal's bands, which is crude at 10²¹ per cm³. Phonon drag and polarons are left out, and whether the crystal can be so doped or so heated isn't calculated.", "The remaining notes are on the crystal's structure and ground state.", "r²SCAN puts Cu's and Ag's filled d levels too high, so such a compound's gap is typically 1 to 2 eV too narrow, and can close."], "caution": "Some of these results are doubtful; see the notes after them.", "structure": {"cell": {"a": 3.978, "b": 10.273, "c": 10.075}, "sites": [["Ag", "4c", 0, 0.0649, 0.25], ["Zn", "8f", 0, 0.3576, 0.061], ["F", "4c", 0, 0.3036, 0.25], ["F", "8f", 0, 0.1742, 0.5335], ["F", "8f", 0, 0.4533, 0.6162]], "relaxed_in": "r²SCAN", "starting_structure": "a calculated one from the Alexandria database"}, "values": {"net_doping_per_cm3": [1e+18, 1e+19, 1e+20, 1e+21], "seebeck_coefficient_microvolt_per_K": {"300 K": [774, 575, 377, 177], "600 K": [811, 613, 414, 212], "900 K": [827, 629, 430, 228]}, "seebeck_coefficient_with_scattering_by_density_of_states_microvolt_per_K": {"300 K": [791, 593, 395, 202], "600 K": [839, 640, 442, 240], "900 K": [844, 652, 453, 250]}, "seebeck_coefficient_by_axis_microvolt_per_K": {"a": {"300 K": [777, 579, 380, 180], "600 K": [813, 615, 416, 213], "900 K": [828, 630, 431, 228]}, "b": {"300 K": [832, 633, 434, 223], "600 K": [876, 678, 479, 278], "900 K": [936, 834, 638, 446]}, "c": {"300 K": [710, 511, 312, 107], "600 K": [756, 557, 358, 158], "900 K": [792, 596, 398, 202]}}, "conductivity_over_relaxation_time_1e18_per_ohm_m_s": {"300 K": [0.0061, 0.061, 0.61, 6.1], "600 K": [0.0058, 0.058, 0.58, 5.8], "900 K": [0.0055, 0.055, 0.55, 5.4]}, "conductivity_over_relaxation_time_by_axis_1e18_per_ohm_m_s": {"a": {"300 K": [0.017, 0.17, 1.7, 18], "600 K": [0.017, 0.17, 1.7, 17], "900 K": [0.016, 0.16, 1.6, 16]}, "b": {"300 K": [4e-06, 4e-05, 0.0004, 0.0047], "600 K": [5.8e-06, 5.8e-05, 0.00058, 0.0062], "900 K": [1e-05, 9.8e-05, 0.00099, 0.011]}, "c": {"300 K": [0.00096, 0.0095, 0.093, 0.72], "600 K": [0.00055, 0.0055, 0.054, 0.46], "900 K": [0.00042, 0.0042, 0.041, 0.37]}}, "undoped_seebeck_coefficient_microvolt_per_K": {"900 K": -842}, "undoped_seebeck_coefficient_with_scattering_by_density_of_states_microvolt_per_K": {"900 K": -996}, "undoped_seebeck_coefficient_by_axis_microvolt_per_K": {"a": {"900 K": -554}, "b": {"900 K": -1049}, "c": {"900 K": -1032}}, "undoped_conductivity_over_relaxation_time_1e18_per_ohm_m_s": {"900 K": 0.00017}, "undoped_conductivity_over_relaxation_time_by_axis_1e18_per_ohm_m_s": {"a": {"900 K": 0.00021}, "b": {"900 K": 0.00014}, "c": {"900 K": 0.00016}}, "undoped_carriers_of_each_sign_per_cm3": {"900 K": 2700000000000000.0}, "fermi_level_below_the_valence_band_top_eV": {"300 K": [-0.18, -0.12, -0.06, 0.01], "600 K": [-0.4, -0.28, -0.16, -0.02], "900 K": [-0.62, -0.44, -0.26, -0.07]}, "conductivity_mass_in_electron_masses": {"300 K": [4.6, 4.6, 4.6, 4.6], "600 K": [4.8, 4.8, 4.8, 4.9], "900 K": [5.2, 5.2, 5.2, 5.3]}, "seebeck_mass_in_electron_masses": {"300 K": [8.8, 8.8, 8.7, 7.8], "600 K": [5.9, 5.9, 5.8, 5.3], "900 K": [4.4, 4.4, 4.4, 4.1]}, "highest_power_factor_over_relaxation_time_1e10_W_per_m_K2_s": {"300 K": 19, "600 K": 26, "900 K": 28}, "doping_at_that_power_factor_per_cm3": {"300 K": 1e+21, "600 K": 1e+21, "900 K": 1e+21}, "seebeck_coefficient_at_that_power_factor_microvolt_per_K": {"300 K": 177, "600 K": 212, "900 K": 228}, "gap_of_these_bands_eV": 1.83}, "ground_state": {"method": "r²SCAN", "program": "dft", "energy_above_hull_meV_per_atom": 34, "magnetic_order": "none"}, "notes_on_the_results": {"notes": ["The bands have a gap of 1.83 eV, against a gap of 1.88 eV without spin–orbit coupling.", "Within 0.3 eV of their top, the valence bands have maxima at Γ (one valley) and at the zone-boundary point k = (0, 1, 0.5) (one valley, 0.02 eV lower). Here k is in the reciprocal axes of the conventional cell. Valleys with a barrier of under 15 meV between them count as one. Where two bands cross, the interpolation can make the crossing look like a valley.", "The sums count the calculated bands' states within 1.2 eV of the band edges, with BoltzTraP2's limit on the Fermi function's argument (fd._FD_XMAX) set to 60. For the second set, our script finds the mean squared velocity at each energy in bins of 0.005 meV, on up to eight randomly shifted k-meshes.", "BoltzTraP2 interpolated the bands from 289 k-points that symmetry leaves distinct, and misses further points near the edges by about 1 meV. The crystal's lattice planes lie up to 10.1 Å apart, so each k-point near a band edge was put on a line of 12 across the zone, at right angles to those planes. As a check, the sums were repeated with lines of half as many, and with a Fourier series that is smoother from one line to the next, each time with other random shifts. That changes the given tables of Seebeck coefficients and conductivities by 5% or less, with a coefficient's size taken as at least 86 μV/K and at most 500.", "The undoped values hang on the gap, and the coefficient above all on the assumption that electrons and holes have the same relaxation time. At 900 K they hold only for a perfect crystal, since a real one's defects can outnumber so few carriers. At 300 and 600 K so few carriers cross the gap that they aren't given.", "The values without an axis are for grains of all orientations side by side. It can conduct under 5% as well along b and along c as it does at best, so the coefficient there is of little use.", "The highest power factor is sought among the dopings of 10¹⁷ to 10²¹ per cm³ that give the coefficient the carriers' own sign, and leave the Fermi level within 0.5 eV of the gap. At 300, 600 and 900 K it is still rising at one of those limits."]}, "run_times": {"this_property": ["r²SCAN+SOC single point with band energies, 3 runs (16 atoms, 48 k-points): from 14 s (bands at 40 k-points) to 26 s (bands at 82 k-points) on 16 vCPUs (AMD EPYC), summing to 54 s.", "r²SCAN+SOC single point with band energies (16 atoms, 48 k-points, bands at 174 k-points): 89 s on 16 vCPUs (Intel Xeon).", "BoltzTraP2, band interpolation and Boltzmann transport, 3 runs (16 atoms, 8 bands): from 9 s (289 irreducible k-points) to 15 s (192 irreducible k-points) on 4 vCPUs (AMD EPYC), summing to 36 s.", "BoltzTraP2, band interpolation and search for valleys (16 atoms, 8 bands, 121 irreducible k-points): 3 s on 4 vCPUs (AMD EPYC).", "Together these used 41 vCPU-minutes."]}}